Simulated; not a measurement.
{"formula": "CaMg5S6", "space_group": "C2/m", "property": "lattice thermal conductivity", "of": {"temperature_K": 600}, "method": {"name": "the phonons' Boltzmann equation with three-phonon, four-phonon and isotope scattering, and wave-like tunnelling between branches, on forces from r²SCAN", "program": "The DFT code, phono3py 4.13 and FourPhonon 1.3, with our own scripts for the force constants", "known_error": "In our test of r²SCAN near 300 K on 7 crystals with such strongly damped phonons, it was typically a factor of 1.4 from the measured value, and mostly too low."}, "notes": ["Ca and Mg are ordered here on sites with like surroundings, over which a real sample may mix them at random. The conductivity is the ordered model's. Scattering by disorder is left out, so the disordered alloy's may be several times lower, above all where it mixes unlike masses.", "The conductivity is a mean over directions, for the perfect lattice as it is at 0 K, whether or not that survives to this temperature.", "The force constants were fitted to the forces in 118 randomly displaced supercells, with Born charges found by perturbation theory with r²SCAN.", "The strongest bonds set the cubic forces' share, which says little of a loosely held atom.", "The carriers' medians are weighted by the heat that each mode carries, and that of the free path needn't be the product of the other two. These medians follow whichever modes still carry the heat, so more scattering can raise them.", "Branches are counted from the lowest at each wavevector.", "The phonons' mesh has 810 wavevectors, and a listed mode's share of the heat is that of all its equivalent wavevectors together. The modes nearest Γ also stand for the longer waves that the mesh misses, so their shares, and those of the lowest frequencies, depend on the mesh. The four-phonon rates are sampled at random, so the lifetime and share of a mode that is scattered mostly that way can be far off.", "Tunnelling between branches is in the conductivity, and is left out of the shares of the heat and of the medians.", "This cell is nearly made up of copies of a smaller one, whose branches it folds together, so tunnelling's share isn't settled. In our test, on structures that a learned potential relaxed and with its forces, practically pure MgO, Si and AlN in cells of 16 to 64 atoms got 11 to 25% less conductivity than in their own cells, and up to 22% of it counted as tunnelling, against under 1%.", "An element's sites are numbered in the order in which the structure lists them.", "Wavevectors q are in the reciprocal axes of the conventional cell.", "The remaining notes are on the crystal's structure and ground state.", "The gap in r²SCAN is typically 20 to 30% too narrow, by our tests."], "caution": "Some of these results are doubtful; see the notes after them.", "structure": {"cell": {"a": 6.482, "b": 11.235, "c": 6.477, "beta": 109.46}, "sites": [["Ca", "2a", 0, 0, 0], ["Mg", "2d", 0, 0.5, 0.5], ["Mg", "4g", 0, 0.3324, 0], ["Mg", "4h", 0, 0.1666, 0.5], ["S", "4i", 0.2592, 0, 0.7395], ["S", "8j", 0.2408, 0.3267, 0.7446]], "relaxed_in": "r²SCAN", "starting_structure": "a calculated one from the Alexandria database"}, "values": {"conductivity_W_per_m_K": 3.3, "conductivity_by_axis_W_per_m_K": {"a": 3.3, "b": 3.1, "c": 3.4}, "isotopically_pure_conductivity_W_per_m_K": 3.3, "conductivity_in_100_nm_grains_W_per_m_K": 2.7, "conductivity_by_axis_within_one_100_nm_grain_W_per_m_K": {"a": 2.8, "b": 2.6, "c": 2.8}, "frequency_below_which_heat_is_carried_in_100_nm_grains_cm-1": {"50%": 108, "90%": 252}, "percent_of_heat_by_the_lowest_three_branches_in_100_nm_grains": 66, "lattice_thermal_diffusivity_mm2_per_s": 1.5, "isochoric_heat_capacity_MJ_per_m3_K": 2.18, "heat_carriers": {"median_free_path_nm": 11, "median_speed_km_per_s": 4.0, "median_lifetime_ps": 2.3, "percent_of_heat_capacity_that_carries_half_the_heat": 1.1}, "frequency_below_which_heat_is_carried_cm-1": {"50%": 92, "90%": 232}, "percent_of_heat_by_frequency_cm-1": {"0 to 50": 26, "50 to 100": 29, "100 to 150": 24, "150 to 200": 8, "200 to 250": 5, "250 to 300": 4, "over 300": 4}, "percent_of_heat_by_branch": {"1": 22, "2": 28, "3": 24, "4": 3, "5": 2, "6": 2, "7 to 36": 20}, "modes_that_carry_the_most_heat": [{"branch": 1, "at": "q = (1/9, 0, −1/9)", "equivalent_wavevectors": 2, "frequency_cm-1": 30, "speed_km_per_s": 4.2, "lifetime_ps": 62, "percent_of_heat": 3.8}, {"branch": 2, "at": "q = (0, 1/5, 0)", "equivalent_wavevectors": 2, "frequency_cm-1": 26, "speed_km_per_s": 4.4, "lifetime_ps": 55, "percent_of_heat": 3.7}, {"branch": 3, "at": "q = (0, 0, 1/9)", "equivalent_wavevectors": 2, "frequency_cm-1": 45, "speed_km_per_s": 7.4, "lifetime_ps": 18, "percent_of_heat": 3.3}, {"branch": 3, "at": "q = (1/9, 0, 0)", "equivalent_wavevectors": 2, "frequency_cm-1": 45, "speed_km_per_s": 7.3, "lifetime_ps": 15, "percent_of_heat": 2.6}, {"branch": 2, "at": "q = (0, 1/5, 1/9)", "equivalent_wavevectors": 4, "frequency_cm-1": 37, "speed_km_per_s": 4.3, "lifetime_ps": 24, "percent_of_heat": 2.5}, {"branch": 2, "at": "q = (1/9, 0, −1/9)", "equivalent_wavevectors": 2, "frequency_cm-1": 30, "speed_km_per_s": 4.2, "lifetime_ps": 40, "percent_of_heat": 2.4}, {"branch": 3, "at": "q = (0, 1/5, 0)", "equivalent_wavevectors": 2, "frequency_cm-1": 44, "speed_km_per_s": 7.3, "lifetime_ps": 8.0, "percent_of_heat": 1.5}, {"branch": 2, "at": "q = (1/9, 0, 1/9)", "equivalent_wavevectors": 2, "frequency_cm-1": 44, "speed_km_per_s": 4.3, "lifetime_ps": 30, "percent_of_heat": 1.4}], "heat_capacity_weighted_anharmonic_linewidth_percent_of_frequency": 5.0, "that_linewidth_without_four_phonon_scattering_percent": 2.4, "cubic_forces_at_classical_thermal_displacements_percent_of_harmonic": 25, "four_phonon_percent_of_heat_carrying_phonons_scattering": 20, "tunnelling_percent_of_conductivity": null}, "ground_state": {"method": "r²SCAN", "program": "dft", "energy_above_hull_meV_per_atom": 22, "magnetic_order": "none"}, "notes_on_the_results": {"notes": ["The conductivity would be 34% higher without four-phonon scattering, and 1% higher in the relaxation-time approximation.", "Our own correction for the longest sound waves, which phono3py's mesh samples poorly, gives 9% of the conductivity.", "The grains' walls are taken to scatter every phonon. The conductivity in grains includes 0.81 W/(m K) of tunnelling, which was calculated again with the walls' scattering added to the modes' widths. The values by axis within one grain include tunnelling.", "Tunnelling isn't calculated again for the mean values without four-phonon scattering and with one isotope of each element, but is held at 0.81 W/(m K).", "By the fitted force constants, the lowest optical mode at Γ is 158 cm⁻¹, with 60% of its kinetic energy on S (50% on S2) and 40% on Mg (34% on Mg2); and the lowest mode of the waves that double the cell, at q = (0, 0, 1/2), is 107 cm⁻¹, moving the atoms mostly along b, with 51% of its kinetic energy on S (37% on S2 and 14% on S1), 27% on Mg (26% on Mg2) and 22% on Ca. A mode can be low because its atoms are heavy, so these shares needn't show which atom is held most loosely.", "At 600 K its phonons are strongly damped. Heat then also shifts their frequencies, which is left out, and can change the value by a third or more.", "A separate calculation of its harmonic spectrum, by frozen waves, found no imaginary mode at its own wavevectors."]}, "run_times": {"this_property": ["Drawing of randomly displaced supercells: 2 s on 4 vCPUs (AMD EPYC).", "r²SCAN single point, 116 runs: from 7 s (36 atoms, 12 k-points) to 23 s (60 atoms, 9 k-points) on 16 vCPUs, summing to 21 min.", "r²SCAN single point, 6 runs (36 atoms, 9 k-points): 17 to 21 s each on 4 vCPUs (AMD EPYC), summing to 1.9 min.", "r²SCAN DFPT permittivity and Born charges with their ground state (12 atoms, 36 k-points, further k-points of its own for the field's response): 19 s on 16 vCPUs (AMD EPYC).", "phono3py and FourPhonon, phonon Boltzmann transport with three-phonon scattering and randomly sampled four-phonon processes, after a fit of force constants to given forces (12 atoms, 810 three-phonon q-points): 5.7 min on 16 vCPUs (Intel Xeon).", "Together these used 7.3 vCPU-hours."]}}